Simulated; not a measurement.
{"film": "amorphous In–Ga–Zn oxide (In:Ga:Zn = 3:2:1)", "atoms_in_a_cell": {"In": 36, "Ga": 24, "Zn": 12, "O": 102}, "method": "Plane-wave PAW calculations in our DFT code, on periodic amorphous cells of about 72 metal atoms, which a learned potential quenched and r²SCAN relaxed. The other methods are single points there, and the nuclei are at rest. DD-PBE0 has 1/ε∞ of exact exchange, and HISS is a double range-separated hybrid. DD-RSH-CAM has Thomas and Fermi's range here, counting the d shells, which isn't fitted to ε(q) as the published method's is. In the gaps that share is 0.267 and that range 1.28 Å⁻¹, while for ε∞ DD-PBE0's share is 1.11 over r²SCAN's ε∞ of the cell. The structures are from the one k-point (¼, ¼, ¼), and the levels and masses from a 2×2×2 mesh that includes Γ. Permittivities are by perturbation theory, with the field on a shifted 2×2×2 mesh. The middle of the smooth cutoff is at 540 eV, or 510 in the hybrids and 570 in TASK, and the ageing's trials were at 330.", "film's_making": "The film is modelled by 8 cubic, periodic and stoichiometric cells of 174 atoms, with no surface and no hydrogen of their own. A learned potential cooled each from a melt, at 10 K/ps from 1,900 to 700 K, at no pressure. r²SCAN relaxed the cells to zero pressure, though a cube keeps a shear stress of about 1 GPa, and aged them: it put a vacancy (neutral, and +2) or a proton at each O, or a hydride beside each metal atom, relaxed, undid that and relaxed again, and kept any form that was over 0.04 eV lower with no O–O or metal–metal bond. A wider search can still find lower ones. A sputtered or ALD film isn't made so, and its structure may differ.", "definitions": "The gap is from the highest filled level to the lowest empty one. The former is a localised tail state, so it isn't a Tauc gap. An edge's zero is the electrostatic potential within 0.5 Å of the O nuclei, less the free atom's, as a mean. It depends on the PAW datasets, so only changes between films in one method mean anything. Those aren't band offsets, since the zero moves with O's neighbours, as a core level does. The mass is the mean of three at the conduction band's minimum, with no carriers. The ions' part is harmonic and at fixed strain, and one soft mode can raise it greatly, so a film's is its cells' median. A metal atom is bonded to each O within 2.65 Å for In, 2.4 for Ga and 2.5 for Zn. The number of atoms that a state is spread over is the inverse of the sum of their shares' squares. Bragg strength is the mean of the three largest |⟨exp(ik·r)⟩|², and crystal-like atoms are counted by Steinhardt's q₆, each for the more ordered of the cations and the anions. A cell that passed 0.35 or 25% was dropped.", "known_errors": "In one cell of InGaZnO₄, Γ alone gave gaps within 0.05 eV (1.1%) of this mesh's in r²SCAN, TASK, HSE06, PBE0, DD-RSH-CAM and G₀W₀, and finer meshes raised r²SCAN's ε∞ by 0.4%. G₀W₀'s gap there, at Γ, was 21% wider from HSE06 than from r²SCAN. Before any ageing, eight cells of InGaZnO₄ that were three times as large had mean gaps at Γ 11 ± 4% narrower in r²SCAN and 7 ± 2% in HSE06 than eight of this size (with standard errors). So the gap isn't converged in size, probably since a larger cell holds a deeper tail state. In r²SCAN those cells were 1.3 ± 0.8% denser, and their mean bonds 0.1 to 0.2% longer. For ten cells drawn at random across the films, r²SCAN in VASP (at 600 eV, with its own PAW datasets) gave gaps at Γ 1.2 to 2.7% narrower than our DFT code's, and pressures of 0.8 to 1.1 GPa, which our DFT code's stiffnesses turn into 0.8 to 1.2% more volume. With harder datasets, at 750 eV and Γ alone, one of them had −0.6 GPa.", "lab_check": "Against measured films, r²SCAN's densities of InGaZnO₄, In₂O₃ and Ga₂O₃ were 2.3% off and the peaks of six bond lengths 0.9% (root mean squares), within our bars of 5 and 2%. Ten measured gaps, of eight compositions from In:Ga:Zn 1:0:1 to Ga₂O₃, were compared with the nearest of ours. On average HSE06's were 21% too narrow, which misses our bar of 15%, r²SCAN's 56%, TASK's 25% and those of G₀W₀ on r²SCAN 6%, while HISS's were 8% too wide, DD-PBE0's 9% and DD-RSH-CAM's 34%. A measured gap is an extrapolated onset, which leaves out the tail states that set these. HSE06's changes with composition were off by 18% of the measured changes (0.14 eV), within our bar of 50%. With no bar set, for InGaZnO₄ and Ga₂O₃ the root of DD-PBE0's ε∞ was 3 to 5% under the refractive index at 620 to 980 nm, and that ε∞ with the ions' part was 1 and 10% over the static permittivity. The masses and edges weren't checked.", "cell": 3, "structure_in_r²SCAN": {"cube's_side_Å": 12.9878, "positions_Å": ["In 1.631 0.434 8.034", "In 0.278 4.417 0.186", "In 6.726 4.411 9.645", "In 8.109 1.444 10.947", "In 10.795 9.543 12.314", "In 2.717 11.956 0.821", "In 3.152 4.295 10.880", "In 6.803 11.651 8.709", "In 0.622 0.883 12.150", "In 1.325 12.725 4.010", "In 8.643 7.501 1.637", "In 5.607 7.120 3.041", "In 4.842 9.624 11.430", "In 7.431 12.021 4.094", "In 10.657 9.171 4.348", "In 8.161 11.258 12.205", "In 6.146 5.661 6.486", "In 11.862 2.117 2.266", "In 9.406 6.276 7.539", "In 7.407 1.451 1.211", "In 3.224 11.960 10.178", "In 4.835 0.675 3.123", "In 2.069 10.508 6.591", "In 3.654 4.162 7.679", "In 1.972 6.336 2.820", "In 5.934 10.144 1.601", "In 6.594 2.498 5.427", "In 12.442 1.723 5.602", "In 2.947 7.362 5.766", "In 11.026 3.045 11.158", "In 9.037 9.887 6.974", "In 2.076 2.457 2.310", "In 4.653 1.478 12.344", "In 5.271 1.679 8.698", "In 6.178 6.828 12.700", "In 11.384 8.386 9.524", "Ga 10.335 6.232 12.526", "Ga 0.439 8.045 0.964", "Ga 11.542 5.653 2.414", "Ga 9.770 11.366 9.423", "Ga 0.566 3.224 9.373", "Ga 7.729 4.145 12.683", "Ga 11.877 4.567 7.404", "Ga 6.122 9.380 5.362", "Ga 12.113 11.406 6.275", "Ga 0.889 9.329 3.858", "Ga 3.861 10.488 3.863", "Ga 2.918 6.974 12.432", "Ga 4.227 4.482 1.071", "Ga 10.126 4.037 4.918", "Ga 3.105 1.906 5.914", "Ga 11.362 0.933 8.662", "Ga 0.006 11.359 9.651", "Ga 7.316 4.443 3.051", "Ga 8.047 8.616 9.835", "Ga 12.508 11.203 1.562", "Ga 5.104 7.066 9.810", "Ga 8.896 2.950 8.019", "Ga 8.283 7.206 4.800", "Ga 10.316 0.312 0.470", "Zn 1.829 8.434 9.214", "Zn 12.943 5.898 10.508", "Zn 9.099 1.712 3.676", "Zn 10.869 12.335 3.713", "Zn 4.642 12.193 6.224", "Zn 9.335 10.502 1.811", "Zn 9.233 0.253 6.489", "Zn 4.071 4.352 4.110", "Zn 4.380 9.616 8.229", "Zn 1.182 4.402 5.014", "Zn 1.221 10.022 11.786", "Zn 12.300 6.764 5.361", "O 10.210 11.462 0.103", "O 8.805 11.891 7.830", "O 12.130 4.411 9.220", "O 3.966 10.830 2.023", "O 0.530 1.730 3.588", "O 3.309 1.903 7.773", "O 5.465 0.615 1.153", "O 6.487 5.025 11.621", "O 9.594 1.471 1.808", "O 6.247 10.655 12.593", "O 2.714 0.686 12.637", "O 0.258 2.761 11.114", "O 12.358 8.128 3.979", "O 0.320 10.120 5.551", "O 2.969 3.721 5.620", "O 1.237 6.381 5.050", "O 2.049 4.213 9.063", "O 1.533 0.962 5.939", "O 4.010 6.172 11.041", "O 1.646 10.299 9.812", "O 10.965 2.469 4.260", "O 6.628 2.275 12.247", "O 2.787 0.443 2.584", "O 7.267 2.341 9.245", "O 6.430 7.540 5.291", "O 7.683 6.242 3.180", "O 4.894 10.124 6.483", "O 10.996 7.613 11.522", "O 5.653 5.568 1.449", "O 4.431 8.071 12.783", "O 0.655 2.423 0.808", "O 11.593 4.035 1.564", "O 9.387 7.530 9.185", "O 6.596 8.116 1.422", "O 7.399 9.580 8.392", "O 9.122 9.984 10.700", "O 8.509 5.992 12.926", "O 1.449 5.366 11.702", "O 1.476 8.145 12.411", "O 6.957 1.222 3.558", "O 7.619 10.403 5.434", "O 8.928 8.452 3.497", "O 11.734 12.961 1.896", "O 8.479 0.321 12.747", "O 11.508 6.330 7.074", "O 3.180 10.837 12.009", "O 10.089 2.100 9.339", "O 3.798 3.406 12.627", "O 2.924 11.724 5.015", "O 1.583 8.330 2.376", "O 11.053 5.509 4.197", "O 12.238 10.055 10.804", "O 5.879 0.056 7.479", "O 0.216 7.419 9.410", "O 11.110 0.589 6.901", "O 0.025 3.654 6.297", "O 5.076 10.857 9.676", "O 3.912 8.445 9.697", "O 8.999 9.184 0.416", "O 4.097 6.047 6.868", "O 10.674 9.998 8.405", "O 3.100 11.918 7.864", "O 2.672 9.158 4.628", "O 0.034 1.766 8.392", "O 8.245 1.931 6.607", "O 4.652 1.446 5.096", "O 0.238 11.686 7.746", "O 10.582 6.779 1.339", "O 9.476 8.026 6.059", "O 5.994 4.322 4.391", "O 2.929 5.828 0.947", "O 1.516 4.334 3.128", "O 7.535 3.567 1.464", "O 5.353 9.256 3.622", "O 8.521 3.525 4.161", "O 10.521 10.738 5.694", "O 10.277 3.817 6.775", "O 8.198 5.684 5.949", "O 4.701 3.658 9.544", "O 7.617 11.292 2.162", "O 8.577 4.645 8.668", "O 2.559 8.667 7.402", "O 5.347 11.883 4.241", "O 0.892 10.981 2.843", "O 0.675 11.798 0.103", "O 4.532 0.660 10.388", "O 12.332 9.476 0.761", "O 8.119 12.367 10.283", "O 5.733 3.593 7.066", "O 11.569 4.989 11.879", "O 4.037 3.230 2.462", "O 0.143 6.241 1.480", "O 3.857 6.368 3.907", "O 11.299 12.419 9.718", "O 6.181 6.212 8.635", "O 6.530 8.024 10.812", "O 9.036 3.246 11.701", "O 11.420 1.267 12.318", "O 9.233 12.950 4.538", "O 12.390 12.647 4.882", "O 10.956 10.624 2.805", "O 1.179 12.872 10.167"], "greatest_shear_stress_from_being_held_cubic_GPa": 2.8}, "network_in_r²SCAN": {"percent_of_atoms_by_their_number_of_bonds": {"In": {"5": 36, "6": 64}, "Ga": {"4": 58, "5": 42}, "Zn": {"4": 75, "5": 25}, "O": {"3": 48, "4": 51, "5": 1}}, "bonds'_quartiles_Å": {"In–O": [2.12, 2.157, 2.236], "Ga–O": [1.844, 1.882, 1.941], "Zn–O": [1.944, 1.973, 2.112]}, "percent_of_linked_polyhedra_that_share": {"a corner": 78, "an edge": 22, "a face": 1}, "radius_of_a_cell's_widest_void_to_the_nuclei_Å": 2.5, "Bragg_strength": 0.15, "percent_of_crystal-like_atoms": 2, "mean_Bader_charges_e": {"In": 1.95, "Ga": 1.94, "Zn": 1.31, "O": -1.3}}, "edge_states_in_HSE06": {"highest_filled": {"atoms_that_it_is_spread_over": 10, "percent_on": {"In": 3, "Ga": 1, "Zn": 8, "O": 89}}, "lowest_empty": {"atoms_that_it_is_spread_over": 157, "percent_on": {"In": 30, "Ga": 12, "Zn": 6, "O": 52}}}, "warnings_on_these_values": ["permittivities: soft_polar_mode"], "values": {"gap, in eV": {"r²SCAN": 1.45, "TASK": 2.41, "HSE06": 2.5, "HISS": 3.44, "DD-PBE0": 3.36, "DD-RSH-CAM": 4.11, "G₀W₀ on r²SCAN": 2.86}, "valence edge against a reference at the O atoms, in eV": {"r²SCAN": -10.35, "TASK": -10.88, "HSE06": -11.13, "HISS": -12.15, "DD-PBE0": -11.66, "DD-RSH-CAM": -12.44}, "conduction edge against a reference at the O atoms, in eV": {"r²SCAN": -8.91, "TASK": -8.47, "HSE06": -8.63, "HISS": -8.71, "DD-PBE0": -8.31, "DD-RSH-CAM": -8.32}, "electron's effective mass, in m₀": {"r²SCAN": 0.219, "TASK": 0.27, "HSE06": 0.241}, "optical permittivity ε∞": {"r²SCAN": 4.18, "DD-PBE0": 3.8}, "ions' part of the static permittivity": {"r²SCAN": 10.5}, "density, in g/cm³": {"r²SCAN": 6.23}, "mean In–O bond, in Å": {"r²SCAN": 2.189}, "mean Ga–O bond, in Å": {"r²SCAN": 1.904}, "mean Zn–O bond, in Å": {"r²SCAN": 2.02}, "mean number of bonds of In": {"r²SCAN": 5.64}, "mean number of bonds of Ga": {"r²SCAN": 4.42}, "mean number of bonds of Zn": {"r²SCAN": 4.25}, "mean number of bonds of O": {"r²SCAN": 3.53}}, "ageing_in_r²SCAN": {"trials": 379, "of_which_lowered_the_cell": 1, "lower_forms_taken": 1, "each_cell's_fall_in_energy_eV": [0.09], "like_trials_afterwards_at_random_sites": 24, "falls_of_over_0.04_eV_in_those": []}, "note_on_the_runs": "A run of the ageing, or of its test, holds dozens to hundreds of relaxations, of which only the longest gives the steps and atoms below. A figure in a warning there is one run's.", "run_times": ["anneals by molecular dynamics, and relaxations with a learned potential, and not DFT, 7 runs (174 atoms): 110 to 1,109 s each on one shared H100.", "r²SCAN relaxation of the atoms and the volume, in our DFT code (174 atoms): 36 s on 16 vCPUs (AMD EPYC).", "r²SCAN relaxations that age the cell, in our DFT code, 2 runs (173 to 175 atoms): 203 to 1,216 s each on one H200.", "r²SCAN relaxation of the atoms and the volume, in our DFT code (174 atoms): 12 s on one H200.", "permittivities by perturbation theory, in r²SCAN and then DD-PBE0, in our DFT code (174 atoms): 186 s on one H200.", "single points in r²SCAN, TASK, HSE06, HISS, DD-PBE0, DD-RSH-CAM, with the search for lower states, in our DFT code (174 atoms): 199 s on one H200.", "G₀W₀ on r²SCAN, in our DFT code (174 atoms): 45 s on one H200.", "effective masses by perturbation theory, in r²SCAN, TASK and HSE06, in our DFT code (174 atoms): 25 s on one H200.", "r²SCAN relaxations that test the cell's ageing, in our DFT code (173 atoms): 85 s on one H200."]}